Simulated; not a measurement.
{"formula": "C20H12FeN8Pt", "space_group": "P-1", "property": "orbital make-up of the electronic states", "method": {"name": "r²SCAN+rVV10, with Löwdin's projections of the states", "program": "our DFT code", "known_error": "In our tests on 61 crystals, our DFT code and VASP agreed within 0.05 eV on a centre and 1 point on a share nine times in ten, but another choice of orbitals often changes a share by 10 to 60% of itself, and typically moves a centre by 0.1 eV, or by 0.3 for an early metal's d and 0.7 for a metal's p."}, "notes": ["Our DFT code projects the states on free atoms' orbitals, made orthogonal by Löwdin's method, and our own script averages over energy, so counts and shares are approximate.", "A shell's centre is the mean energy of the middle 80% of its filled states, over all its element's atoms, and its marks are the means around their 10% and 90% points. Its count includes its share of the bonds, so a formally empty shell has one too.", "Energies are from the valence-band top, and states are counted down to −12 eV. A shell may have gaps between its marks, so its centre is a mean and needn't be a level. Weight in a distant band can pull a mark far out, and the centre too.", "The shares of the highest filled and the lowest empty state are means over any states that are degenerate with them. Those within 0.3 eV can differ, since a flatter band nearby can outweigh that state.", "The rest of the states lies in shells that aren't named, such as most elements' outer s, or in no orbital, as between the atoms. Most metals' empty p shells aren't projected on, so their neighbours' counts and shares take in part of that weight.", "These states are calculated without spin–orbit coupling, which would split Pt 5d.", "The remaining notes are on the crystal's structure and ground state.", "The gap in r²SCAN+rVV10 is typically 20 to 30% too narrow, by our tests."], "caution": "Some of these results are doubtful; see the notes after them.", "values": {"filled_shells": {"Fe 3d": {"electrons_per_atom": 6.5, "centre_eV": -1.1, "lower_mark_eV": -6.0, "upper_mark_eV": -0.1}, "Pt 5d": {"electrons_per_atom": 8.6, "centre_eV": -3.8, "lower_mark_eV": -8.4, "upper_mark_eV": -2.1}, "C 2p": {"electrons_per_atom": 2.6, "centre_eV": -5.65, "lower_mark_eV": -9.6, "upper_mark_eV": -2.4}, "N 2p": {"electrons_per_atom": 3.4, "centre_eV": -4.89, "lower_mark_eV": -8.4, "upper_mark_eV": -2.2}, "H 1s": {"electrons_per_atom": 0.7, "centre_eV": -6.87, "lower_mark_eV": -10.1, "upper_mark_eV": -4.2}}, "shares_within_0.3_eV_of_the_valence_band_top_percent": {"Fe 3d": 78, "C 2p": 16, "Pt 5d": 3, "N 2p": 2, "the rest": 1}, "shares_within_0.3_eV_of_the_conduction_band_bottom_percent": {"C 2p": 84, "N 2p": 12, "Fe 3d": 1, "the rest": 3}, "shares_of_the_highest_filled_state_percent": {"Fe 3d": 76, "C 2p": 13, "Pt 5d": 8, "N 2p": 3, "the rest": 1}, "shares_of_the_lowest_empty_state_percent": {"C 2p": 87, "N 2p": 10, "the rest": 3}}, "structure": {"cell": {"a": 7.058, "b": 7.068, "c": 9.916, "alpha": 72.4, "beta": 74.95, "gamma": 89.86}, "sites": [["Fe", "1a", 0, 0, 0], ["Pt", "1e", 0.5, 0.5, 0], ["C", "2i", 0.0571, 0.2393, 0.4907], ["C", "2i", 0.0802, 0.6138, 0.7109], ["C", "2i", 0.0805, 0.3221, 0.3391], ["C", "2i", 0.1308, 0.7806, 0.4091], ["C", "2i", 0.1407, 0.8612, 0.2589], ["C", "2i", 0.213, 0.1738, 0.5536], ["C", "2i", 0.2677, 0.6332, 0.6109], ["C", "2i", 0.295, 0.7168, 0.4618], ["C", "2i", 0.3057, 0.6997, 0.9762], ["C", "2i", 0.3188, 0.3063, 0.9777], ["N", "2i", 0.0161, 0.0916, 0.7896], ["N", "2i", 0.188, 0.8145, 0.9733], ["N", "2i", 0.1968, 0.1073, 0.6946], ["N", "2i", 0.2033, 0.1929, 0.974], ["H", "2i", 0.0635, 0.5477, 0.8275], ["H", "2i", 0.2254, 0.3368, 0.2626], ["H", "2i", 0.2803, 0.8841, 0.176], ["H", "2i", 0.3602, 0.178, 0.4828], ["H", "2i", 0.3908, 0.5798, 0.6544], ["H", "2i", 0.439, 0.7348, 0.3838]], "relaxed_in": "r²SCAN+rVV10", "starting_structure": "a measured one from the Crystallography Open Database"}, "ground_state": {"method": "r²SCAN+rVV10", "program": "our DFT code", "energy_above_hull_meV_per_atom": 250, "magnetic_order": "none"}, "notes_on_the_results": {"notes": ["What a shell has below the lowest energy that is counted, as in the 2s bands of N, O and F, is left out, so its count can be short. That limit may run through a band here, so the marks and centres of H 1s may depend on it."]}, "run_times": {"this_property": ["Our DFT code, r²SCAN+rVV10 single point with density of states (42 atoms, 48 k-points, 432-point k-mesh for the density of states): 1.7 min on 16 vCPUs (AMD EPYC)."]}}